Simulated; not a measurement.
{"formula": "AgCu2F4", "space_group": "C2/c", "property": "relaxed structure and formation energy", "method": {"name": "r²SCAN", "program": "dft", "known_error": "On oxides and halides in our tests, it missed measured formation enthalpies by 0.07 eV per atom and volumes by 1% on average. Its competing phases and elements may have used any of our builds. Put on one zero, their energies agreed within 0.13 meV per atom in nine of ten, but about one magnetic run in fifty ended in another state."}, "notes": ["A learned potential took the relaxation's first steps, and DFT finished it. No distortion of lower symmetry was looked for, except any that an order of spins or orbitals brings, so the crystal may be unstable against one.", "The hull is built from a list of measured and predicted phases of these elements, in the same method. Most of those were relaxed by a learned potential and then loosely by DFT, which in a few left the potential's cell as it was.", "In our tests the cohesive energies of 22 transition metals missed by 0.4 eV per atom on average, and a compound carries its elements' errors in proportion.", "The states at the Fermi level are averaged over about 0.1 eV.", "A label such as Cu1 counts that element's sites, in the structure's order.", "The formation energy is relative to fcc Ag, fcc Cu and F₂ molecules.", "Our list of phases has no other structure of this formula, so none was compared.", "Without a U, r²SCAN can turn an insulating oxide or halide with moments into a metal.", "r²SCAN can give a metal moments that are too large, or that the real one lacks, and can choose the wrong order."], "caution": "Some of these results are doubtful; see the notes after them.", "values": {"formation_energy_eV_per_atom": -1.442, "energy_above_hull_meV_per_atom": 129, "cohesive_energy_eV_per_atom": 3.47, "band_gap_eV": 0.0, "states_at_fermi_level_per_eV_per_atom": 0.53, "unenhanced_sommerfeld_coefficient_mJ_per_K2_per_mol_of_atoms": 1.25, "density_g_per_cm3": 5.91, "volume_Å3_per_atom": 12.49, "magnetic_order": "ferromagnetic", "kind_of_order_is_decided_in_this_method": false, "net_moment_μB_per_formula_unit": 1.0, "dimensions_of_bonding": 3, "is_polar": false, "nearest_neighbours_Å": {"Cu–F": 1.95, "Ag–F": 2.51}, "neighbours": {"Ag": "8 F at 2.51 to 2.65 Å", "Cu1": "4 F at 1.98 Å and 2 Cu at 2.67 Å [CuF₄ square]", "Cu2": "6 F (2 at 1.95, 2 at 1.97 and 2 at 2.67 Å) [CuF₄ square]", "F1": "3 Cu (1 at 1.95, 1 at 1.98 and 1 at 2.67 Å, the nearest two 120° apart) and 2 Ag at 2.55 and 2.65 Å", "F2": "2 Cu at 1.97 and 1.98 Å (109° apart) and 2 Ag at 2.51 and 2.59 Å"}, "shortest_distances_of_other_pairs_Å": {"Ag–Cu": 3.19, "Ag–Ag": 3.66}, "lowest_mixture_of_other_formulas": [{"formula": "CuF2", "space_group": "P2_1/c", "share_of_atoms": 0.857, "formation_energy_eV_per_atom": -1.833, "structure_is_from": "the Materials Project"}, {"formula": "Ag", "share_of_atoms": 0.143}], "energy_above_that_mixture_meV_per_atom": 129}, "structure": {"cell": {"a": 7.712, "b": 10.307, "c": 5.337, "beta": 124.51}, "sites": [["Ag", "4e", 0, 0.3783, 0.25], ["Cu", "4a", 0, 0, 0], ["Cu", "4c", 0.25, 0.25, 0], ["F", "8f", 0.1148, 0.1789, 0.5916], ["F", "8f", 0.2175, 0.4247, 0.8288]], "relaxed_in": "r²SCAN", "before_relaxation": {"source": "a calculated one from the Alexandria database", "space_group": "I4_1/a", "origin_choice": 2, "cell": {"a": 6.015, "c": 10.467}, "sites": [["Ag", "4a", 0, 0.25, 0.125], ["Cu", "8d", 0, 0, 0.5], ["F", "16f", 0.1335, 0.0295, 0.3252]]}}, "notes_on_the_results": {"notes": ["The crystal's relaxation began in space group I4_1/a with 14 atoms in the primitive cell, and didn't keep that symmetry.", "Through its 8 F, Ag shares edges with 4 Ag and 6 Cu, and corners with 8 Cu. Through its 4 F, Cu1 shares edges with 2 Ag and 2 Cu, and corners with 4 Ag and 2 Cu (Cu–F–Cu 120°). Through its 6 F, Cu2 shares edges with 4 Ag and 4 Cu, and corners with 4 Ag and 2 Cu (Cu–F–Cu 120°).", "The magnetic order is undecided, since the lowest states are too close to rank with confidence.", "Its Fermi level lies about 0.4 eV above a gap of about 0.6 eV, with 2 electrons between them for every 14 atoms."]}, "run_times": {"relaxation_and_ground_state": ["The learned potential PET-MAD, first guess at the structure, which DFT may not use (14 atoms): 12 s on 4 vCPUs (Intel Xeon).", "r²SCAN single point, 5 runs (14 atoms): from 7 s (4×4×4 k-mesh, spin-polarised) to 20 s (144 k-points, spin-polarised, light settings) on 4 vCPUs (AMD EPYC), summing to 54 s.", "r²SCAN single point, 17 runs (spin-polarised): from 6 s (14 atoms, 6×6×6 k-mesh, light settings) to 2.1 min (28 atoms, 288 k-points) on 16 vCPUs (AMD EPYC), summing to 8.4 min.", "r²SCAN relaxation, 5 runs (spin-polarised): from 17 s (14 atoms, 576 k-points, 2 steps) to 3.7 min (28 atoms, 128 k-points, 12 steps) on 16 vCPUs (AMD EPYC), summing to 8.5 min.", "r²SCAN single point with band energies, 2 runs (14 atoms, 504 k-points, spin-polarised): 44 s (bands at 5 k-points) and 91 s (bands at 337 k-points) on 16 vCPUs (AMD EPYC).", "Together these used 5.2 vCPU-hours."]}}